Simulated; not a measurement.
{"formula": "In3AlSb4", "space_group": "I-42m", "property": "vacancy", "of": {"defect": "Sb vacancy", "charge": 0}, "method": {"name": "r²SCAN+rVV10 supercell, relaxed in a fixed cell", "program": "dft", "known_error": "In 25 pure metals the vacancy's energy was 0.3 eV from the measured one on average and up to 1.1 eV off, and five vacancies other than O's in compounds with a gap were 0.2 to 1.1 eV too low; no alloy or metallic compound was checked, and of magnetic compounds only two oxides, whose O vacancies were 0.3 and 0.9 eV too high."}, "notes": ["It is in a supercell of 64 atoms that repeats every 12.8 Å.", "In the compound the chemical potential of Sb is at most its element's, and wherever it is lower, the vacancy costs less by as much.", "Only the neutral defect was calculated, though in a crystal with a gap a charged one may cost less.", "The values leave out spin–orbit coupling.", "The remaining notes are on the crystal's structure and ground state.", "Without spin–orbit coupling, a narrow gap in r²SCAN+rVV10 of a compound of Sb, Te, Hg or Tl can be too wide as well as too narrow.", "With spin–orbit coupling a gap in r²SCAN+rVV10 is usually too narrow, so it needn't be nearer the real one than the gap without."], "values": {"formation_energy_with_its_atom_put_in_its_element_eV": 2.9, "the_same_with_no_atom_moved_eV": 3.54, "element_as": "rhombohedral Sb (space group R-3m)", "change_of_net_moment_muB": 0.9}, "structure": {"cell": {"a": 6.425, "c": 12.845}, "sites": [["In", "2a", 0, 0, 0], ["In", "4d", 0, 0.5, 0.25], ["Al", "2b", 0, 0, 0.5], ["Sb", "8i", 0.2395, 0.2395, 0.3792]], "relaxed_in": "r²SCAN+rVV10", "starting_structure": "a guess, made by putting other elements into another crystal's structure, and relaxing or resizing it with learned potentials"}, "ground_state": {"method": "r²SCAN+rVV10", "program": "dft", "energy_above_hull_meV_per_atom": 1, "magnetic_order": "none"}, "notes_on_the_results": {"notes": ["Relaxing moves the nearest atoms: 1 Al by 0.50 Å outwards; 3 In by 0.38 to 0.64 Å inwards. The only distance that shortens by 0.4 Å or more, to under 3.6 Å, is In–In, from 4.54 to 3.19 Å.", "The crystal's gap in r²SCAN+rVV10 is 0.59 eV, and the vacancy leaves 1.0 electrons in it, about 0.3 eV above the valence band (from 0.1 to 0.7 eV in this cell).", "A learned potential (PET-OMat) gave DFT its first guess, and found no other low minimum by pushing the atoms around this vacancy. From the undistorted crystal, DFT reached the same energy."]}, "run_times": {"this_property": ["The learned potential PET-OMat, relaxations of a supercell with a vacancy (63 atoms, 1 defect position): 42 s on 16 vCPUs (Intel Xeon).", "r²SCAN+rVV10 relaxation in a fixed cell, 5 runs (9 k-points): from 62 s (64 atoms, 5 steps) to 3.1 min (63 atoms, 14 steps) on 16 vCPUs (AMD EPYC), summing to 11 min.", "r²SCAN+rVV10 single point, 6 runs (63 atoms, spin-polarised): from 83 s (9 k-points) to 2.8 min (16 k-points) on 16 vCPUs (AMD EPYC), summing to 12 min.", "r²SCAN+rVV10 single point, 2 runs (8 atoms): 12 s (72 k-points) and 16 s (128 k-points) on 4 vCPUs (AMD EPYC).", "Together these used 6.3 vCPU-hours.", "Its runs, timed or not, include those on the perfect crystal, but not any shared ones behind its element's energy."]}}